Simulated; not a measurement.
{"formula": "Na2SmBiS4", "space_group": "P2/m", "property": "relaxed structure and formation energy", "method": {"name": "r²SCAN", "program": "Our DFT code, and our DFT code for spin–orbit coupling", "known_error": "On compounds of trivalent lanthanides with 4f in the core in our tests, it missed measured volumes by 1.5% and five formation enthalpies by 0.1 eV per atom on average. Its competing phases and elements may have used any of our builds. Put on one zero, their energies agreed within 0.13 meV per atom in nine of ten, but about one magnetic run in fifty ended in another state."}, "notes": ["A learned potential took the relaxation's first steps, and DFT finished it. No distortion of lower symmetry was looked for, except any that an order of spins or orbitals brings, so the crystal may be unstable against one.", "The values with spin–orbit coupling rest on a further run, with no atom moved. All the others leave it out. In our tests on four compounds of Pb, formation energies lay 0.12 eV per atom below measured enthalpies on average without the coupling, and 0.03 below with it.", "The hull is built from a list of measured and predicted phases of these elements, in the same method. Most of those were relaxed by a learned potential and then loosely by DFT, which in a few left the potential's cell as it was.", "A label such as Na1 counts that element's sites, in the structure's order.", "Our list of phases has no other structure of this formula, so none was compared.", "Sm is calculated as trivalent, with its 4f electrons held in the core, so their moment and levels are left out. Its PAW file is pslibrary's, regenerated with an added f projector that was set by agreement with VASP.", "Without spin–orbit coupling, the gap in r²SCAN of a compound of Pb, Bi or Po can be far wider than the real one, as it is in PbTe and Bi₂Te₃.", "With spin–orbit coupling a gap in r²SCAN is usually too narrow, so it needn't be nearer the real one than the gap without."], "structure": {"cell": {"a": 7.043, "b": 4.054, "c": 7.071, "beta": 109.32}, "sites": [["Na", "1a", 0, 0, 0], ["Na", "1e", 0.5, 0.5, 0], ["Sm", "1f", 0, 0.5, 0.5], ["Bi", "1g", 0.5, 0, 0.5], ["S", "2m", 0.243, 0, 0.7336], ["S", "2n", 0.2521, 0.5, 0.2631]], "relaxed_in": "r²SCAN", "before_relaxation": {"source": "a calculated one from the Alexandria database", "space_group": "P2/m", "cell": {"a": 7.073, "b": 4.076, "c": 7.133, "beta": 109.23}, "sites": [["Na", "1a", 0, 0, 0], ["Na", "1e", 0.5, 0.5, 0], ["Sm", "1f", 0, 0.5, 0.5], ["Bi", "1g", 0.5, 0, 0.5], ["S", "2m", 0.2419, 0, 0.7318], ["S", "2n", 0.2523, 0.5, 0.2646]]}}, "values": {"formation_energy_eV_per_atom": -1.494, "energy_above_hull_meV_per_atom": 0, "band_gap_eV": 2.36, "gap_is_direct": false, "least_direct_gap_eV": 2.54, "density_g_per_cm3": 4.65, "volume_Å3_per_atom": 23.82, "magnetic_order_without_4f_moments": "none", "formation_energy_with_spin_orbit_eV_per_atom": -1.449, "band_gap_with_spin_orbit_eV": 1.86, "least_direct_gap_with_spin_orbit_eV": 2.03, "dimensions_of_bonding": 3, "is_polar": false, "nearest_neighbours_Å": {"Sm–S": 2.81, "Bi–S": 2.83, "Na–S": 2.92}, "neighbours": {"Na1": "6 S (4 at 2.92 and 2 at 2.93 Å) [NaS₆ octahedron]", "Na2": "6 S (2 at 2.94 and 4 at 2.95 Å) [NaS₆ octahedron, angles 87 to 93°]", "Sm": "6 S (4 at 2.81 and 2 at 2.82 Å) [SmS₆ octahedron]", "Bi": "6 S at 2.83 Å [BiS₆ octahedron]", "S1": "2 Sm at 2.81 Å, 1 Bi at 2.83 Å and 3 Na (1 at 2.93 and 2 at 2.95 Å)", "S2": "1 Sm at 2.82 Å, 2 Bi at 2.83 Å and 3 Na (2 at 2.92 and 1 at 2.94 Å)"}, "lowest_mixture_of_other_formulas": [{"formula": "NaBiS2", "space_group": "R-3m", "share_of_atoms": 0.5, "formation_energy_eV_per_atom": -0.878, "structure_is_from": "the Materials Project"}, {"formula": "NaSmS2", "space_group": "R-3m", "share_of_atoms": 0.5, "formation_energy_eV_per_atom": -2.107, "structure_is_from": "the Materials Project"}], "energy_above_that_mixture_meV_per_atom": -1}, "notes_on_the_results": {"notes": ["Through its 6 S, Na1 shares edges with 6 Na, 4 Sm and 2 Bi, and corners with 6 Bi. Through its 6 S, Na2 shares edges with 6 Na, 2 Sm and 4 Bi, and corners with 6 Sm. Through its 6 S, Sm shares edges with 6 Na, 2 Sm and 4 Bi, and corners with 6 Na. Through its 6 S, Bi shares edges with 6 Na, 4 Sm and 2 Bi, and corners with 6 Na.", "The formation energy is relative to bcc Na, rhombohedral Sm (with weak antiferromagnetic 5d moments in r²SCAN; another order or stacking of that metal may lie slightly lower), rhombohedral Bi and orthorhombic S₈.", "Formation energies here have false steps from one lanthanide to the next. The energy above the hull mostly cancels these steps. These calculations overstate the lanthanides' contraction. In our r²SCAN tests against measured cells, insulators' volumes were typically 2% too large with Pr or Nd and 1 to 2% too small with Dy to Tm, against 0.5% too large with Y, La or Lu. Sm's empty 4f level may really lie below the conduction band, and narrow the gap.", "No moments survive from a start with parallel spins.", "The band gap is indirect, from the zone-boundary point k = (0, 0.5, 0) to the zone-boundary point k = (0, 0, 0.5). The least direct gap lies at the zone-boundary point k = (0.5, 0, 0). Here k is in the reciprocal axes of the conventional cell.", "The earlier builds can't add it with PAW files that hold 4f electrons in the core. The two runs' gaps are 1.86 eV with the coupling and 2.36 eV without it, and the gap that is given adds that change to the ground state's own."]}, "run_times": {"relaxation_and_ground_state": ["The learned potential PET-OMat, first guess at the structure, which DFT may not use (8 atoms): 8 s on 4 vCPUs (AMD EPYC).", "Our DFT code, r²SCAN single point, 2 runs (8 atoms): 11 s (54 k-points, spin-polarised) and 15 s (224 k-points) on 4 vCPUs (Intel Xeon).", "Our DFT code, r²SCAN relaxation (8 atoms, 54 k-points, 6 steps): 9 s on 4 vCPUs (Intel Xeon).", "Our DFT code, r²SCAN single point with band energies, 3 runs (8 atoms, 54 k-points): from 4 s (bands at 11 k-points) to 9 s (bands at 115 k-points) on 4 vCPUs, summing to 20 s.", "Our DFT code, r²SCAN single point with band energies (8 atoms, 32 k-points, bands at 13 k-points): 9 s on 4 vCPUs (Intel Xeon).", "Our DFT code, r²SCAN+SOC single point with band energies (8 atoms, 32 k-points, bands at 13 k-points, with a search for the band edges over many further k-points): 1.8 min on 4 vCPUs (Intel Xeon).", "Together these used 12 vCPU-minutes."]}}